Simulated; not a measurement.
{"formula": "Na3In3USe8", "space_group": "R-3m", "property": "orbital make-up of the electronic states", "method": {"name": "r²SCAN+rVV10, with Löwdin's projections of the states", "program": "our DFT code", "known_error": "In our tests on 61 crystals, our DFT code and VASP agreed within 0.05 eV on a centre and 1 point on a share nine times in ten, but another choice of orbitals often changes a share by 10 to 60% of itself, and typically moves a centre by 0.1 eV, or by 0.3 for an early metal's d and 0.7 for a metal's p."}, "notes": ["Our DFT code projects the states on free atoms' orbitals, made orthogonal by Löwdin's method, and our own script averages over energy, so counts and shares are approximate.", "A shell's centre is the mean energy of the middle 80% of its filled states, over all its element's atoms, and its marks are the means around their 10% and 90% points. Its count includes its share of the bonds, so a formally empty shell has one too.", "Energies are from the valence-band top, and states are counted down to −12 eV, or −17 for In 5s, In 5p, U 6d and Se 4p. A shell may have gaps between its marks, so its centre is a mean and needn't be a level. Weight in a distant band can pull a mark far out, and the centre too.", "In reality the 5f states of U are much changed by spin–orbit coupling and by correlation, which are left out, so their figures are only a rough guide.", "The shares of the highest filled and the lowest empty state are means over any states that are degenerate with them. Those within 0.3 eV can differ, since a flatter band nearby can outweigh that state.", "The rest of the states lies in shells that aren't named, such as most elements' outer s, or in no orbital, as between the atoms. Most metals' empty p shells aren't projected on, so their neighbours' counts and shares take in part of that weight.", "The d shell of U is wide enough to take in part of the neighbours' states, so its weight in the filled states can be too high.", "These states are calculated without spin–orbit coupling, which would split In 5p and Se 4p.", "The remaining notes are on the crystal's structure and ground state.", "A partly filled 5f shell has several states in r²SCAN, and a calculation can end in one that is up to 0.1 eV per atom above the lowest, with another gap and another ranking of the magnetic orders.", "The ground state's moments on uranium are the spins alone, without the orbital moments that spin–orbit coupling brings. The real moments on uranium, and their order, may be quite different, or they may vanish.", "r²SCAN puts the filled 5f levels of uranium too high and the empty ones too low, so the real gap may be much wider than r²SCAN's.", "r²SCAN+rVV10 can choose the wrong magnetic order, or give one to a crystal that really has none."], "caution": "The crystal's structure or ground state is in some doubt; see the notes after the results.", "structure": {"cell": {"a": 7.956, "c": 20.928}, "sites": [["Na", "9d", 0.5, 0, 0.5], ["In", "9e", 0.5, 0, 0], ["U", "3a", 0, 0, 0], ["Se", "6c", 0, 0, 0.2609], ["Se", "18h", 0.1708, 0.8292, 0.0772]], "relaxed_in": "r²SCAN+rVV10", "starting_structure": "a calculated one from the Alexandria database"}, "values": {"filled_shells": {"In 5s": {"electrons_per_atom": 1.0, "centre_eV": -6.36, "lower_mark_eV": -12.0, "upper_mark_eV": -4.9}, "In 5p": {"electrons_per_atom": 1.6, "centre_eV": null, "lower_mark_eV": null, "upper_mark_eV": -2.4}, "U 6d": {"electrons_per_atom": 2.3, "centre_eV": null, "lower_mark_eV": null, "upper_mark_eV": -1.8}, "U 5f": {"electrons_per_atom": 2.9, "centre_eV": -0.56, "lower_mark_eV": -2.0, "upper_mark_eV": 0.0}, "Se 4p": {"electrons_per_atom": 4.7, "centre_eV": -2.49, "lower_mark_eV": -4.9, "upper_mark_eV": -1.2}}, "shares_within_0.3_eV_of_the_valence_band_top_percent": {"U 5f": 86, "Se 4p": 11, "In 5s": 1, "the rest": 1}, "shares_within_0.3_eV_of_the_conduction_band_bottom_percent": {"In 5s": 46, "Se 4p": 23, "U 6d": 11, "U 5f": 1, "In 5p": 1, "the rest": 17}, "shares_of_the_highest_filled_state_percent": {"U 5f": 90, "Se 4p": 8, "In 5s": 1, "In 5p": 1}, "shares_of_the_lowest_empty_state_percent": {"In 5s": 48, "Se 4p": 22, "U 6d": 10, "the rest": 20}}, "ground_state": {"method": "r²SCAN+rVV10", "program": "our DFT code", "energy_above_hull_meV_per_atom": 41, "magnetic_order": "antiferromagnetic", "kind_of_order_is_decided_in_this_method": false}, "notes_on_the_results": {"notes": ["Part of In 5p lies far down, among the s bands, which pull its lower mark down to −13.1 eV, and can pull its centre too, which comes out at −6.07 eV, so neither is given as a value.", "Part of U 6d lies far down, among the s bands, which pull its lower mark down to −12.7 eV, and can pull its centre too, which comes out at −4.51 eV, so neither is given as a value.", "The remaining notes are on the crystal's structure and ground state.", "The magnetic order is undecided, since the states that were compared may fill their orbitals differently."]}, "run_times": {"this_property": ["Our DFT code, r²SCAN+rVV10 single point with density of states (30 atoms, 64 k-points, 13×13×13 k-mesh for the density of states, spin-polarised): 29 min on 16 vCPUs (Intel Xeon)."]}}